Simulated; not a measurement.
{"formula": "LaZr2Pt2", "space_group": "I4/mmm", "property": "relaxed structure and formation energy", "method": {"name": "r²SCAN", "program": "dft", "known_error": "On alloys and other crystals with few anions or none in our tests, it missed measured formation enthalpies by 0.05 eV per atom and volumes by 1.5% on average. Its competing phases and elements may have used any of our builds. Put on one zero, their energies agreed within 0.13 meV per atom in nine of ten, but about one magnetic run in fifty ended in another state."}, "notes": ["A learned potential took the relaxation's first steps, and DFT finished it. No distortion of lower symmetry was looked for, except any that an order of spins or orbitals brings, so the crystal may be unstable against one.", "The values with spin–orbit coupling rest on a further run, with no atom moved. All the others leave it out.", "The hull is built from a list of measured and predicted phases of these elements, in the same method. Most of those were relaxed by a learned potential and then loosely by DFT, which in a few left the potential's cell as it was.", "In our tests the cohesive energies of 22 transition metals missed by 0.4 eV per atom on average, and a compound carries its elements' errors in proportion.", "The states at the Fermi level are averaged over about 0.1 eV.", "The formation energy is relative to double hcp La, ω-Zr (lower in r²SCAN than its usual form) and fcc Pt.", "Our list of phases has no other structure of this formula, so none was compared."], "values": {"formation_energy_eV_per_atom": -0.971, "energy_above_hull_meV_per_atom": 58, "cohesive_energy_eV_per_atom": 6.31, "band_gap_eV": 0.0, "states_at_fermi_level_per_eV_per_atom": 0.69, "unenhanced_sommerfeld_coefficient_mJ_per_K2_per_mol_of_atoms": 1.63, "density_g_per_cm3": 10.03, "volume_Å3_per_atom": 23.56, "magnetic_order": "none", "formation_energy_with_spin_orbit_eV_per_atom": -0.971, "band_gap_with_spin_orbit_eV": 0.0, "states_at_fermi_level_with_spin_orbit_per_eV_per_atom": 0.68, "dimensions_of_bonding": 3, "is_polar": false, "nearest_neighbours_Å": {"Pt–Pt": 2.69, "Zr–Pt": 2.7, "La–Pt": 3.56}, "neighbours": {"La": "8 Pt at 3.56 Å and 8 Zr at 3.57 Å", "Zr": "4 Pt at 2.70 Å, 4 Zr at 3.30 Å and 4 La at 3.57 Å [distorted cuboctahedron]", "Pt": "1 Pt at 2.69 Å, 4 Zr at 2.70 Å and 4 La at 3.56 Å"}, "lowest_mixture_of_other_formulas": [{"formula": "LaZrPt", "space_group": "P4/nmm", "share_of_atoms": 0.6, "formation_energy_eV_per_atom": -0.909, "structure_is_from": "Alexandria"}, {"formula": "ZrPt", "space_group": "Cmcm", "share_of_atoms": 0.4, "formation_energy_eV_per_atom": -1.207, "structure_is_from": "the Materials Project"}], "energy_above_that_mixture_meV_per_atom": 58}, "structure": {"cell": {"a": 4.662, "c": 10.839}, "sites": [["La", "2a", 0, 0, 0], ["Zr", "4d", 0, 0.5, 0.25], ["Pt", "4e", 0, 0, 0.3759]], "relaxed_in": "r²SCAN", "before_relaxation": {"source": "a calculated one from the Open Quantum Materials Database", "space_group": "I4/mmm", "cell": {"a": 4.671, "c": 10.851}, "sites": [["La", "2a", 0, 0, 0], ["Zr", "4d", 0, 0.5, 0.25], ["Pt", "4e", 0, 0, 0.3761]]}}, "notes_on_the_results": {"notes": ["No lower state came from starting with parallel or opposed spins."]}, "run_times": {"relaxation_and_ground_state": ["The learned potential PET-MAD, first guess at the structure, which DFT may not use (5 atoms): 10 s on 4 vCPUs (Intel Xeon).", "r²SCAN single point, 8 runs: from 6 s (5 atoms, 256 k-points, light settings) to 21 s (10 atoms, 128 k-points, spin-polarised, light settings) on 4 vCPUs (AMD EPYC), summing to 94 s.", "r²SCAN single point (10 atoms, 128 k-points, spin-polarised, light settings): 12 s on 16 vCPUs (AMD EPYC).", "r²SCAN relaxation (5 atoms, 400 k-points, 5 steps): 13 s on 4 vCPUs (AMD EPYC).", "r²SCAN single point with band energies (5 atoms, 400 k-points, bands at 172 k-points): 14 s on 4 vCPUs (AMD EPYC).", "r²SCAN single point with density of states (5 atoms, 147 k-points, 1,176-point k-mesh for the density of states): 11 s on 4 vCPUs (AMD EPYC).", "r²SCAN+SOC single point with density of states (5 atoms, 147 k-points, 1,176-point k-mesh for the density of states): 11 s on 16 vCPUs (AMD EPYC).", "Together these used 16 vCPU-minutes."]}}